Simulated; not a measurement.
{"material": "amorphous SiO₂/largely crystalline HfO₂ with an oxide layer of 50% La and 50% Lu, at 3.6×10¹⁴ cations/cm²", "family": "thinner and thicker dipole layers between amorphous silica and largely crystalline hafnia", "design": {"dopant": "Lu", "codopant": "La", "share": 50, "cations": 4}, "added_cations_1e14_per_cm2": {"La": 1.81, "Lu": 1.81}, "method": "Learned potentials made this structure. NEP89 quenched the two films, and PET-MAD relaxed them, and then, with every mass set to 25 u, melted the middle of the stack at 5000 K, held it at 3200 K for 4.5 ps, cooled it to 1400 K in 9 ps and then to 100 K, and relaxed it. r²SCAN at 500 eV (PAW, Γ point, dipole correction) then relaxed it for up to 12 steps, towards 0.12 eV/Å. Atoms tagged 0 stayed where the potentials put them, and those tagged 2 moved as one body. The undoped stacks' and crystalline oxides' values were calculated beforehand in the DFT code, with the same PAW files. A threshold shift is the vacuum step of a blank, which is the same stack with a layer of HfO₂, less this stack's. The blank's layer has as many cations as this one. What HSE06 adds to the blank is taken from a blank with eight. No cell was tested for whether bonds still join the silica to the hafnia.", "check_against_measurements": "At this dose the method failed its check. With La, Al and Y, mean shifts from the blank were 0.165 V off, where predicting no shift gives 0.166, though the three came out in the measured order. From the stack with no layer, which wasn't the check's zero, they were 0.05 V off. The measured values were interpolated or scaled from other doses, and the other elements and quantities are unchecked at this one. Measured with La alone, in other stacks: −55 mV for each 10¹⁴/cm² (Suarez-Segovia et al., IEEE Electron Device Letters), and −0.35 V from a cap of unknown dose (Sato et al., VLSI Symposium 2008). No measured shift was compared for Lu.", "limits": "There is no silicon channel, gate metal or fixed charge, and the layer was put at the interface by hand. The potentials have no explicit long-range electrostatics. PET-MAD's energies favour large dipoles more than r²SCAN's do, so it probably exaggerates differences between layers. The slab's free faces can set its gap. The melt's height is fixed by an assumed volume for each oxide, which the added thickness mostly repeats.", "note": "This is one small glass. Its step scatters from glass to glass by 0.6 to 1.2 V, depending on the layer, so only the mean of many is a prediction. A state's shares are as the DFT code divides it among the atoms, and another division would give other shares.", "zero_of_the_shifts": "The blank only adds HfO₂ to HfO₂, which should shift nothing, yet its vacuum step lies 0.21 ± 0.05 V from that of the stack with no layer, for an unknown cause. So the zero of these shifts is unsure by about that much, and those from the blank were mostly more negative than the measured ones.", "threshold_shift_of_all_cells_V": {"mean": -0.319, "standard_error": 0.07, "cells": 128, "mean_from_the_stack_with_no_layer": -0.106}, "r2SCAN": {"vacuum_step_hafnia_less_silica_eV": -1.54, "slab_gap_eV": 4.216, "highest_filled_state_shares": {"O": 0.94, "Si": 0.0, "Hf": 0.06, "La": 0.01, "Lu": 0.0}, "lowest_empty_state_shares": {"O": 0.39, "Si": 0.0, "Hf": 0.59, "La": 0.01, "Lu": 0.0}, "threshold_shift_V": 0.54, "largest_force_left_eV_per_angstrom": 0.095, "dopants": {"La": {"effective_coordination_number": 5.41, "oxygen_bond_angstrom": 2.396, "share_of_its_oxygens_on_Si": 0.57, "share_of_its_oxygens_on_Hf": 0.79}, "Lu": {"effective_coordination_number": 5.35, "oxygen_bond_angstrom": 2.228, "share_of_its_oxygens_on_Si": 0.58, "share_of_its_oxygens_on_Hf": 0.75}}, "Si_O_Si_bridges": 39, "oxygens_on_one_Si": 18, "O_O_bonds": 0}, "structure_from_the_learned_potentials": {"cell_angstrom": [10.5, 10.5, 28.0], "elements": "O O Si O O O O Si Si O O Si O O O Si O O Si Si Si O O Si O O O Si O O Si Si O O O O O Si Si O O O Si Si O O Si O O Si O O O O O O O O O Si O Si Si O O O O Si Si O O Si O Hf O Hf O Hf Hf O O Hf Hf O O O O Hf O O O O O O O Hf O Hf O Hf O Hf O O Hf O O Hf O O O Hf O Hf O O O O O Hf O O O Hf O O O O Hf Hf O Hf Hf Hf O O O Hf O O O O O Hf La Lu O O O Lu O O La O", "tags": "0111010001010011100100100000110011000100101011101110101000011010111101111122111211212222112221121111121221112222222211111211121212211212222112221111111111", "positions_angstrom": [[2.293, 9.936, 7.314], [7.864, 0.619, 10.052], [5.397, 8.79, 11.356], [4.325, 5.79, 12.903], [10.026, 10.475, 7.519], [9.431, 5.878, 12.127], [7.614, 9.796, 6.21], [3.198, 8.731, 6.72], [0.568, 2.601, 8.787], [4.666, 2.128, 16.384], [9.346, 1.275, 5.422], [2.031, 8.684, 13.547], [1.461, 1.271, 8.795], [9.196, 4.045, 5.554], [2.055, 1.081, 14.932], [6.77, 6.431, 9.824], [2.095, 7.12, 12.972], [6.15, 9.936, 8.366], [1.002, 10.329, 8.214], [5.77, 3.244, 15.927], [3.392, 6.002, 7.596], [3.493, 7.612, 7.873], [5.465, 3.84, 14.396], [0.441, 7.893, 5.919], [5.853, 1.203, 6.404], [0.282, 7.858, 7.561], [1.754, 5.787, 7.662], [6.083, 5.442, 6.861], [7.609, 8.928, 15.039], [5.447, 10.361, 10.799], [0.398, 6.431, 8.371], [9.341, 2.633, 6.343], [8.35, 6.76, 9.865], [3.827, 3.255, 10.797], [2.081, 8.043, 5.648], [0.166, 2.857, 7.245], [4.703, 9.292, 6.238], [2.998, 4.289, 9.906], [6.062, 10.117, 6.75], [10.09, 9.16, 5.338], [1.402, 9.582, 12.368], [6.029, 2.026, 8.865], [3.313, 6.639, 11.96], [9.2, 10.286, 6.114], [0.836, 9.538, 9.668], [1.525, 3.752, 9.443], [0.258, 9.661, 11.189], [9.614, 5.577, 7.776], [9.996, 0.558, 11.497], [0.541, 0.748, 15.377], [9.748, 2.488, 9.753], [6.267, 6.156, 8.304], [10.024, 2.004, 15.578], [4.55, 5.86, 6.395], [9.914, 10.255, 14.661], [10.116, 6.56, 5.408], [7.469, 5.895, 6.088], [5.995, 3.833, 6.865], [8.076, 2.392, 7.323], [6.35, 0.503, 9.55], [3.922, 8.104, 11.523], [9.087, 5.544, 6.199], [8.912, 1.606, 10.854], [3.85, 4.76, 8.566], [9.752, 8.408, 11.432], [2.825, 5.704, 10.76], [6.143, 7.854, 10.31], [9.578, 6.877, 10.902], [6.465, 2.39, 7.347], [8.054, 2.412, 11.966], [0.378, 6.559, 9.952], [6.513, 8.039, 14.232], [6.019, 7.076, 18.096], [4.616, 0.981, 18.455], [4.622, 0.585, 20.652], [8.114, 1.847, 22.231], [3.383, 9.355, 14.182], [1.133, 0.741, 18.616], [8.187, 0.954, 18.605], [6.36, 2.998, 22.66], [2.704, 9.836, 18.917], [4.828, 5.784, 14.835], [9.861, 4.433, 21.129], [8.394, 7.82, 17.472], [4.622, 5.835, 20.647], [9.868, 0.557, 22.605], [1.111, 0.591, 20.648], [4.616, 7.095, 22.228], [7.299, 2.694, 15.925], [9.594, 7.024, 14.89], [9.87, 8.248, 22.658], [8.118, 8.563, 20.845], [4.619, 8.562, 20.84], [6.373, 9.806, 18.923], [6.373, 1.875, 18.606], [4.615, 1.847, 22.231], [8.034, 10.443, 16.859], [4.655, 5.563, 18.523], [4.721, 10.114, 16.783], [6.594, 8.806, 17.204], [0.747, 10.303, 16.776], [1.112, 1.848, 22.23], [1.098, 4.666, 16.925], [1.111, 3.315, 20.839], [1.114, 7.098, 22.225], [3.104, 6.929, 18.324], [6.107, 8.739, 12.84], [9.832, 3.68, 16.778], [6.371, 0.557, 22.603], [4.614, 3.309, 20.836], [2.864, 5.805, 22.59], [9.867, 9.685, 21.132], [8.11, 5.841, 20.648], [2.863, 4.428, 21.126], [8.112, 3.314, 20.841], [1.106, 5.838, 20.645], [9.84, 2.16, 18.235], [3.002, 6.195, 15.486], [5.243, 4.684, 16.663], [1.34, 5.812, 18.558], [9.847, 5.021, 18.899], [2.865, 8.245, 22.656], [2.798, 1.826, 18.415], [4.139, 0.593, 15.036], [2.902, 4.572, 19.042], [6.365, 5.806, 22.604], [0.649, 7.232, 17.106], [6.365, 8.247, 22.662], [0.97, 6.105, 15.338], [6.37, 9.681, 21.134], [8.123, 0.59, 20.65], [9.685, 8.64, 16.007], [7.968, 5.96, 18.425], [6.363, 4.432, 21.131], [8.347, 5.003, 16.743], [9.862, 2.999, 22.658], [2.865, 0.556, 22.599], [8.116, 7.095, 22.232], [2.864, 2.997, 22.656], [6.451, 4.723, 19.055], [9.833, 10.13, 19.084], [1.117, 8.565, 20.834], [9.861, 5.807, 22.6], [2.868, 9.681, 21.131], [2.812, 8.552, 16.84], [7.91, 0.893, 14.874], [6.403, 5.214, 10.802], [10.346, 4.522, 14.823], [6.788, 6.44, 14.047], [8.676, 5.402, 13.914], [5.827, 0.862, 14.166], [5.376, 7.823, 15.449], [5.762, 3.423, 11.865], [1.196, 8.341, 14.932]]}, "structure_after_r2SCAN": {"cell_angstrom": [10.5, 10.5, 28.0], "elements": "O O Si O O O O Si Si O O Si O O O Si O O Si Si Si O O Si O O O Si O O Si Si O O O O O Si Si O O O Si Si O O Si O O Si O O O O O O O O O Si O Si Si O O O O Si Si O O Si O Hf O Hf O Hf Hf O O Hf Hf O O O O Hf O O O O O O O Hf O Hf O Hf O Hf O O Hf O O Hf O O O Hf O Hf O O O O O Hf O O O Hf O O O O Hf Hf O Hf Hf Hf O O O Hf O O O O O Hf La Lu O O O Lu O O La O", "tags": "0111010001010011100100100000110011000100101011101110101000011010111101111122111211212222112221121111121221112222222211111211121212211212222112221111111111", "positions_angstrom": [[2.293, 9.936, 7.314], [7.772, 0.708, 10.17], [5.291, 8.881, 11.194], [4.424, 6.027, 12.682], [10.026, 10.475, 7.519], [9.348, 5.843, 12.022], [7.614, 9.796, 6.21], [3.198, 8.731, 6.72], [0.568, 2.601, 8.787], [4.936, 2.477, 15.954], [9.346, 1.275, 5.422], [2.282, 8.927, 13.3], [1.461, 1.271, 8.795], [9.196, 4.045, 5.554], [2.348, 1.454, 14.439], [6.792, 6.477, 9.799], [2.132, 7.265, 12.893], [6.15, 9.936, 8.366], [1.002, 10.329, 8.214], [6.054, 3.578, 15.525], [3.392, 6.002, 7.596], [3.493, 7.612, 7.873], [5.732, 4.209, 14.025], [0.441, 7.893, 5.919], [5.853, 1.203, 6.404], [0.282, 7.858, 7.561], [1.754, 5.787, 7.662], [6.083, 5.442, 6.861], [7.806, 9.345, 14.607], [5.29, 10.435, 10.65], [0.398, 6.431, 8.371], [9.341, 2.633, 6.343], [8.326, 6.998, 9.844], [3.831, 3.35, 10.839], [2.081, 8.043, 5.648], [0.166, 2.857, 7.245], [4.703, 9.292, 6.238], [2.982, 4.318, 9.902], [6.062, 10.117, 6.75], [10.09, 9.16, 5.338], [1.607, 9.746, 12.12], [6.029, 2.026, 8.865], [3.296, 6.75, 11.81], [9.2, 10.286, 6.114], [0.867, 9.452, 9.583], [1.522, 3.746, 9.445], [0.349, 9.627, 11.1], [9.614, 5.577, 7.776], [10.061, 0.495, 11.353], [0.847, 1.134, 14.962], [9.73, 2.498, 9.749], [6.267, 6.156, 8.304], [10.387, 2.41, 15.215], [4.55, 5.86, 6.395], [10.203, 10.645, 14.28], [10.116, 6.56, 5.408], [7.469, 5.895, 6.088], [5.995, 3.833, 6.865], [8.076, 2.392, 7.323], [6.317, 0.529, 9.525], [3.79, 8.262, 11.38], [9.087, 5.544, 6.199], [8.983, 1.576, 10.869], [3.85, 4.76, 8.566], [9.895, 8.384, 11.496], [2.761, 5.777, 10.675], [5.985, 7.822, 10.242], [9.566, 6.905, 10.879], [6.465, 2.39, 7.347], [8.332, 2.262, 12.195], [0.358, 6.543, 9.942], [6.689, 8.387, 13.95], [6.345, 7.464, 17.733], [4.895, 1.366, 18.032], [4.954, 0.999, 20.232], [8.446, 2.261, 21.811], [3.636, 9.608, 13.89], [1.441, 1.177, 18.199], [8.493, 1.296, 18.166], [6.692, 3.412, 22.24], [3.087, 10.296, 18.528], [5.064, 6.132, 14.545], [10.192, 4.847, 20.709], [8.676, 8.168, 17.074], [4.954, 6.249, 20.227], [10.199, 0.97, 22.186], [1.443, 1.004, 20.228], [4.948, 7.508, 21.808], [7.583, 3.043, 15.403], [9.832, 7.378, 14.611], [10.202, 8.662, 22.238], [8.45, 8.977, 20.425], [4.951, 8.976, 20.42], [6.732, 10.205, 18.53], [6.688, 2.241, 18.116], [4.947, 2.261, 21.811], [8.402, 10.758, 16.444], [4.97, 5.973, 18.134], [5.041, 10.502, 16.379], [6.896, 9.2, 16.815], [1.109, 10.736, 16.371], [1.444, 2.262, 21.81], [1.459, 5.046, 16.56], [1.443, 3.728, 20.419], [1.445, 7.512, 21.805], [3.417, 7.351, 18.034], [6.09, 8.988, 12.601], [10.225, 4.057, 16.441], [6.703, 0.971, 22.183], [4.946, 3.723, 20.416], [3.196, 6.219, 22.171], [10.199, 10.099, 20.712], [8.442, 6.254, 20.228], [3.195, 4.842, 20.706], [8.444, 3.728, 20.421], [1.438, 6.252, 20.225], [10.181, 2.514, 17.864], [3.295, 6.625, 15.264], [5.564, 5.008, 16.298], [1.673, 6.224, 18.157], [10.164, 5.379, 18.49], [3.196, 8.659, 22.237], [3.097, 2.253, 17.949], [4.362, 0.951, 14.629], [3.24, 4.963, 18.632], [6.697, 6.219, 22.184], [0.94, 7.627, 16.791], [6.696, 8.661, 22.242], [1.247, 6.501, 14.954], [6.702, 10.094, 20.714], [8.454, 1.004, 20.23], [9.971, 9.043, 15.674], [8.279, 6.336, 18.022], [6.695, 4.846, 20.711], [8.657, 5.329, 16.346], [10.194, 3.413, 22.238], [3.196, 0.97, 22.179], [8.448, 7.509, 21.812], [3.195, 3.411, 22.236], [6.77, 5.113, 18.65], [10.169, 10.49, 18.66], [1.448, 8.979, 20.414], [10.193, 6.22, 22.181], [3.199, 10.095, 20.712], [3.123, 8.93, 16.504], [8.195, 1.292, 14.256], [6.557, 5.204, 10.733], [10.658, 4.888, 14.507], [6.969, 6.8, 13.764], [8.769, 5.632, 13.952], [5.931, 1.337, 13.61], [5.618, 8.174, 15.21], [5.878, 3.366, 11.726], [1.434, 8.73, 14.681]]}, "run_times": ["melt and quench of 2 cells with the learned potential PET-MAD, 64 runs (154 atoms): 2,233 to 4,545 s each on 4 vCPUs (AMD EPYC, Intel Xeon).", "r²SCAN relaxation, 128 runs (154 atoms): 103 to 852 s each on 16 vCPUs (AMD EPYC, Intel Xeon).", "HSE06 single point, 4 runs (154 atoms): 422 to 694 s each on 16 vCPUs (AMD EPYC)."]}